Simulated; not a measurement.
{"formula": "Ba2IrZnN", "space_group": "P4/mmm", "property": "Mössbauer parameters", "of": {"nucleus": "193Ir"}, "method": {"name": "r²SCAN+rVV10", "program": "dft", "known_error": "These runs use's own PAW data, which differ from the ground state's."}, "notes": ["Spin–orbit coupling is left out, which can move the gradients at and beside Ir. In our tests it moved some heavy elements' by next to nothing, and Bi's in Bi₂Se₃ by over half."], "values": {"sites": {"Ir": {"isomer_shift_mm_per_s": 1.69, "quadrupole_splitting_mm_per_s": -8.56, "Vzz_1e21_V_per_m2": -55.5, "asymmetry": 0, "Vzz_axis": "along c (towards a neighbouring N)"}}}, "structure": {"cell": {"a": 5.751, "c": 3.768}, "sites": [["Ba", "2e", 0, 0.5, 0.5], ["Ir", "1a", 0, 0, 0], ["Zn", "1c", 0.5, 0.5, 0], ["N", "1b", 0, 0, 0.5]], "relaxed_in": "r²SCAN+rVV10", "starting_structure": "a calculated one from the Alexandria database"}, "ground_state": {"method": "r²SCAN+rVV10", "program": "dft", "energy_above_hull_meV_per_atom": null, "magnetic_order": "none"}, "notes_on_the_results": {"notes": ["The parameters are for atoms at rest. Velocities are for the γ ray of 73 keV. The splitting has the sign of eQVzz, for the ground level's tabulated quadrupole moment Q of +751 mb (Stone, IAEA, INDC(NDS)-0833, 2021).", "By Löwdin's projections in the DFT code, Ir's d orbitals hold 7.73 electrons, and dxy + dx²−y² − (dxz + dyz)/2 − dz² is +0.89, with z along the axis of Vzz. These counts move charge from anions to cations, so they compare only between sites with like neighbours, and to about 0.03 electron. A positive imbalance makes Vzz more positive, but uneven p orbitals, which aren't counted, often outweigh it.", "The isomer shift is against Ir metal, from the density at the nucleus by a straight line that is fitted to the measured shifts of 7 sites. So few sites make the known error itself unsure, and five of them are complex ions, which we calculated in salts of our own choice.", "The remaining notes are on the crystal's structure and ground state.", "We don't give the energy above the hull, which is in doubt."]}, "run_times": {"this_property": ["r²SCAN+rVV10 single point with electric field gradients (5 atoms, 2,940 k-points): 84 s on 4 vCPUs (Intel Xeon).", "r²SCAN+rVV10 single point with electric field gradients on a coarser k-mesh as a check (5 atoms, 1,536 k-points): 24 s on 4 vCPUs (Intel Xeon).", "r²SCAN+rVV10 single point (5 atoms, 648 k-points): 15 s on 4 vCPUs (AMD EPYC).", "Together these used 8.2 vCPU-minutes."]}}